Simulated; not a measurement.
{"formula": "CdF2", "space_group": "Fm-3m", "property": "the optical frequencies, with the atoms that move in each", "method": {"name": "lattice dynamics at Γ, starting from the crystal as relaxed in PBE0", "program": "our DFT code", "run_in": "PBE0", "as_run": ["Our DFT code calculated the vibrations at Γ by perturbation theory in PBE0, for the relaxed crystal."], "in_general": "The harmonic frequencies at the zone centre of the primitive cell are calculated in the ground state's own method and magnetic order, for a metal or an insulator. They leave out the longitudinal shift, anharmonicity and the rest of the zone, so they can't show that a crystal is stable. Against 15 or more crystals' measurements, r²SCAN's and HSE06's highest frequency was typically 2 or 3% off, more if soft. Our DFT code gives the force constants, or VASP the forces on displaced atoms, from which our own scripts take them. The scripts impose the crystal's symmetry and the acoustic sum rule, and find the modes."}, "notes": ["Our DFT code calculated the vibrations at Γ by perturbation theory in PBE0, for the relaxed crystal."], "values": {"lowest_optical_vibration_at_Γ_in_cm⁻¹": 205, "highest_vibration_at_Γ_without_the_longitudinal_shift_in_cm⁻¹": 302}, "structure": {"cell": {"a": 5.413}, "sites": [["Cd", "4a", 0, 0, 0], ["F", "8c", 0.25, 0.25, 0.25]], "relaxed_in": "PBE0", "starting_structure": "a measured one from the Crystallography Open Database"}, "notes_on_the_results": {"notes": ["Optical vibrations at Γ in cm⁻¹, each with the element that has the largest share of its kinetic energy: 205 (×3, 75% F), 302 (×3, 100% F). In a polar crystal these are the transverse frequencies.", "Each element's frequency in cm⁻¹, if one of its atoms moved in every primitive cell, all in step, with the other atoms held, as a root mean square over sites and directions: Cd 103 and F 248. That leaves out the forces between an atom and its own copies, the nearest 3.8 Å away, so an atom that moved alone could be far faster. The root mean square of all the frequencies at Γ, with the three acoustic ones as zero, is 211 cm⁻¹."]}, "run_times": {"this_calculation": ["Our DFT code, PBE0 DFPT Γ-point phonons with their ground state (3 atoms, 6×6×6 k-mesh): 2.1 min on 16 vCPUs (Intel Xeon)."]}}